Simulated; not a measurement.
{"step": "CHCHCH* → CHCHC* + H*", "face": "δ-Ni₂Si(100)", "about": "Part of a network of reactions for the thermal atomic layer deposition of Ni2Si on itself. The slab was cut from the crystal at rev-vdW-DF2's lattice (a = 5.016, b = 3.715, c = 7.040 Å), and is 6.9 Å thick, with its lowest 44% of atoms held and Ni outermost. In rev-vdW-DF2 it had the lowest surface energy, by only 1 to 3%, of 57 endings of 9 low-index faces that aren't polar, each in its smallest cell, at chemical potentials midway between those of the film's equilibria with its two neighbouring solids. In rev-vdW-DF2's tests of this slab with Cl, CO and an adatom, a finer k-mesh than the energies' moved an energy of adsorption by up to 0.007 eV (0.5%), a wider cell (where the site was the same) by 0.009 eV (0.7%), and more held layers by 0.07 eV (5.0%), where the percentages are of those energies' mean size. The film is taken to be this form of the crystal, though it may grow in another, or be amorphous.", "method": "Plane-wave PAW DFT in our DFT code. rev-vdW-DF2 made the structures and vibrations, from starts that learned potentials proposed, and r²SCAN+rVV10, optB88-vdW and RPBE are single points on those structures. optB88-vdW is close kin to rev-vdW-DF2, so their agreement shows little, and RPBE has no dispersion, so it binds large fragments too weakly. A star marks what is adsorbed. Each fragment is alone in its cell on a clean face, where a film that grows is crowded and rough. Energies are electronic, with no zero-point energy unless they say so. The slab is Ni48Si24, with its lowest 32 atoms held, in a cell of 1.05 nm² by 22.5 Å, with a dipole correction. Its k-mesh is 2×2 shifted for structures and 3×3 for energies, which are extrapolated from a Gaussian smearing of 0.2 eV. Each energy had a search for lower electronic states. rev-vdW-DF2's also tested for a magnet, and the other methods have spin only where it found one. Wavenumbers are with the slab held still, so by the reduced mass the stretch of a bond to one of its atoms is too low, by up to about half where that atom is much the lighter. Reactants and products are each at their lowest found, and apart, from runs that aren't among those timed here. Atoms count as bonded within 1.22 times the sum of their covalent radii plus 0.1 Å, and hollows of different stacking aren't told apart.", "search": "The learned potential PET-MAD began 18 scans and 40 guesses with the bonds half made, and refined the lowest, which it also tried at 24 other places. Another learned potential climbed from 32 copies of the lowest tops. DFT tried 4 of the lowest paths, and a lower one may exist. Moves between sites and conformers are taken to be faster than the step. One calculator jumped between all these structures, which is the likely cause of any warning on its trajectory's energy.", "known_errors": ["Against 15 barriers of small molecules on Ru, Rh, Ir and NiAl, derived from measurements (three are those of functionals that match molecular beams, one of them RPBE), the mean absolute error was 0.41 eV (46% of the mean size) in rev-vdW-DF2, 0.50 (55%) in r²SCAN+rVV10, 0.35 (39%) in optB88-vdW and 0.16 (18%) in RPBE. On average rev-vdW-DF2 put the 7 from the gas 0.56 eV (77%) too low, the 5 splittings on the surface 0.29 eV (31%) too low and the 3 recombinations 0.28 eV (22%) too high. In rev-vdW-DF2, 29 differences between them of over 0.2 eV (0.87 on average) were 58% off, and 86% had the right sign. So rev-vdW-DF2 missed our pass mark (0.2 eV and 25%, with differences under 50% off and 85% right in sign). RPBE met it. Trends between faces are barely tested. No measured case had a halogen, a precursor or a large ligand, or was on Mo or a silicide.", "A random 162 steps were searched again on PET-MAD alone, about three times as hard and from another seed. In rev-vdW-DF2 its top was over 0.1 eV lower (about 14% of a typical barrier) in 24, and that much higher in 11. Only 10 of the lower ones were converged saddles that lead to the products, and those were at most 0.5 eV lower.", "As a test of the program alone, VASP made r²SCAN+rVV10 single points on the same structures for 1099 steps of smaller fragments without spin. Its barriers differed from our DFT code's by a mean 0.004 eV (0.6% of their mean size), and by at most 0.03."], "outcome": "The top is a saddle that was converged on DFT's forces, with a negative curvature along its mode. DFT relaxations from its two sides gave the structures before and after it. Those could stop at 0.05 eV/Å, so either may be a shelf and no true minimum.", "top_above_the_reactants_eV": {"rev-vdW-DF2": 0.65, "r²SCAN+rVV10": 0.62, "optB88-vdW": 0.76, "RPBE": 0.79, "range": "0.17 eV, 24% of their mean size (0.14 eV without RPBE)"}, "reaction_energy_eV": {"rev-vdW-DF2": 0.21, "r²SCAN+rVV10": 0.17, "optB88-vdW": 0.32, "RPBE": 0.3, "range": "0.15 eV, 60% of their mean size (0.15 eV without RPBE)", "signs": "agree"}, "rates": {"about": "By transition-state theory, at kT/h over the highest in free energy of the top and the two sides, with no tunnelling, diffusion or count of equivalent paths. Where two fragments meet, a constant is per site, and is to be multiplied by both coverages. The adsorbate's atoms vibrate harmonically on a rigid slab, with imaginary modes and those under 50 cm⁻¹ raised to that, which understates the entropy of what is loosely bound.", "°C": [200, 300, 400], "forward": {"rev-vdW-DF2_zero_point_change_to_the_top_eV": -0.15, "rev-vdW-DF2_prefactor_over_the_top_at_300_°C_per_s": "8.7e+12", "log10_rate_constant_per_s": {"rev-vdW-DF2": [7.5, 8.5, 9.3], "r²SCAN+rVV10": [7.8, 8.8, 9.4], "optB88-vdW": [6.3, 7.5, 8.4], "RPBE": [6.0, 7.2, 8.2], "range": [1.8, 1.6, 1.2], "range_without_RPBE": [1.5, 1.3, 1.0]}}, "backward": {"rev-vdW-DF2_zero_point_change_to_the_top_eV": -0.02, "rev-vdW-DF2_prefactor_over_the_top_at_300_°C_per_s": "9.9e+12", "log10_rate_constant_per_s": {"rev-vdW-DF2": [8.6, 9.4, 10.0], "r²SCAN+rVV10": [8.3, 9.2, 9.8], "optB88-vdW": [8.4, 9.3, 9.9], "RPBE": [7.9, 8.9, 9.5], "range": [0.7, 0.5, 0.5], "range_without_RPBE": [0.3, 0.2, 0.2]}}}, "in_rev-vdW-DF2": {"apart": {"CHCHCH*": "C to 1 Ni and 1 Si; C to 1 Ni; C to 2 Ni and 1 Si", "CHCHC*": "C to 3 Ni and 1 Si; C to 1 Ni; C to 1 Ni and 1 Si", "H*": "H to 2 Ni"}, "along_the_path": {"before": {"eV_against_the_top_on_the_structures_mesh": -0.66, "parting_C5–H6_Å": 1.1, "bonded": "C to 1 Ni and 1 Si; C to 1 Ni; C to 2 Ni and 1 Si"}, "top": {"eV_against_the_top_on_the_structures_mesh": 0.0, "parting_C5–H6_Å": 1.74, "bonded": "C to 1 Ni and 1 Si; C to 1 Ni; C to 3 Ni and 1 Si; H to 1 Ni"}, "after": {"eV_against_the_top_on_the_structures_mesh": -0.19, "parting_C5–H6_Å": 2.51, "bonded": "C to 1 Ni and 1 Si; C to 1 Ni; C to 3 Ni and 1 Si; H to 1 Ni"}}, "at_the_top": {"bonds_to_the_slab_Å": {"C1–Si(s)": [1.88], "C1–Ni(s)": [2.07], "C3–Ni(s)": [2.07], "C5–Ni(s)": [1.84, 1.99, 2.07], "C5–Si(s)": [2.3], "H6–Ni(s)": [1.5]}, "own_bonds_Å": {"C1–H2": 1.09, "C1–C3": 1.42, "C3–H4": 1.1, "C3–C5": 1.42}, "bader_charge_e": -1.29, "bader_charges_e": {"C1": -0.77, "H2": 0.05, "C3": -0.05, "H4": 0.06, "C5": -0.53, "H6": -0.07}, "work_function_eV": {"clean": 4.95, "with_it": 4.65}, "d_band_centre_of_the_bonded_atoms_when_clean_eV": -1.52, "largest_move_of_a_slab_atom_Å": 0.28, "wavenumbers_cm-1": "608i 226 260 345 361 418 429 524 708 793 892 1034 1170 1252 1335 1880 3028 3050", "structure_Å": "C1 0.00 0.00 1.16; H2 -0.75 0.39 1.85; C3 1.34 -0.17 1.60; H4 1.63 0.01 2.64; C5 2.30 -0.50 0.61; H6 3.62 -1.13 1.54; Si(s) -0.42 -0.52 -0.59; Ni(s) 1.27 1.21 0.06; Ni(s) 1.82 -0.92 -1.28; Si(s) 3.44 0.82 -0.90; Ni(s) 3.82 -1.39 0.08"}}, "run_times": ["a search for a fragment's poses with the learned potential PET-MAD (78 atoms): 344 s on 16 vCPUs (AMD EPYC).", "a search for a step's saddles with the learned potential PET-MAD (78 atoms): 880 s on 16 vCPUs (AMD EPYC).", "rev-vdW-DF2 search for a saddle and its ends in our DFT code, with the learned potential PET-MAD choosing the steps, 2 runs (78 atoms): 633 to 1,130 s each on 16 vCPUs (Intel Xeon).", "rev-vdW-DF2 relaxation of a slab in our DFT code (72 atoms): 23 s on 16 vCPUs (AMD EPYC).", "rev-vdW-DF2 single point on a slab in our DFT code, with a search for lower electronic states, 3 runs (72 to 78 atoms): 21 to 1,469 s each on 16 vCPUs (AMD EPYC, Intel Xeon).", "r²SCAN+rVV10 single point on a slab in our DFT code, with a search for lower electronic states, 2 runs (72 to 78 atoms): 89 to 674 s each on 16 vCPUs (AMD EPYC, Intel Xeon).", "optB88-vdW single point on a slab in our DFT code, with a search for lower electronic states, 2 runs (72 to 78 atoms): 32 to 46 s each on 16 vCPUs (AMD EPYC).", "RPBE single point on a slab in our DFT code, with a search for lower electronic states, 2 runs (72 to 78 atoms): 26 to 109 s each on 16 vCPUs (AMD EPYC, Intel Xeon).", "searches for saddles and their ends with a learned potential, and not DFT (78 atoms): 22 s on one shared H100.", "rev-vdW-DF2 force constants of an adsorbate by finite differences in our DFT code (78 atoms): 340 s on 16 vCPUs (AMD EPYC)."]}